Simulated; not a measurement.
{"series": "interstitial In in a stack of amorphous Al₂O₃ on amorphous InGaZn₄O₇, by its depth at interface 2, amorphous InGaZn₄O₇ over amorphous Al₂O₃", "what_changes": "its depth, and with it the local bonds and strain, and the potential of any built-in field, which in a glass is an accident of this small cell", "about": "These values are gathered from the members' own records, and the series may have further members that aren't given here. A pair of members is compared in the methods that have both. The methods disagree on it if two put it in opposite orders, each by more than any stated margin, and it's otherwise too close to tell if one is within that margin. Signs are counted likewise. A percentage is null where the mean size is within the margin. Agreement between methods doesn't show that they're right.", "quantities": [{"quantity": "the formation energy of charge +3, in eV, with atoms exchanged with their elements and the Fermi level at the valence edge of amorphous InGaZn₄O₇", "methods_and_checks": ["Plane-wave PAW DFT, with waves that fade out about a cutoff of 510 eV and end at 561, the one k-point (¼, ¼, ¼) and 0.01 eV of Gaussian smearing. The meta-GGA r²SCAN and the screened hybrid HSE06 each relaxed all the atoms, at a fixed lattice. Each cell is a periodic stack of 200 to 350 atoms or so, and a charge's images are corrected for in a model of layered dielectrics. Each charge has the lowest form that a search found near that site with the charge kept at the defect. Where a level lies outside the stack's gap, one of its charges is only metastable, and may lie several eV over a form that gives its carrier to the bands. A layer's band edges are calculated apart, in the same functional on a k-mesh, and lined up by the potential at its inner atoms. They are the bulk material's, and lack a thin layer's confinement, though a monolayer's are those of the lone sheet. A crystal's have r²SCAN's shift from spin–orbit coupling, which nothing else has, and a glass's lie in the tails of its bands. Against 10 measured levels of dangling bonds at Si and SiC under SiO₂, HSE06 was 0.58 eV off on average (28% of the gap). That failed our check, as it did no better between like cases than predicting no change. On Si its +1/0 levels were on average 0.31 eV too low (28%), and its 0/−1 levels 0.13 eV too high (12%). On SiC those of a C adatom over a second-layer C, which may not be the measured centre, were 2.01 eV too high (62%). Against 46 measured levels of main-group defects in bulk crystals, placed in the middle of such stacks' channels, HSE06 gave a value for 43, and was 0.13 eV off on average (7% of the gap). That missed our marks, but beat predicting no change between like cases. Against 24 measured levels of transition metals placed likewise, HSE06 was 0.18 eV off on average (13% of the gap). That passed our check. Against 9 measured levels in insulators, which are less surely assigned, HSE06 gave a value for 7, and was 0.54 eV off on average (8% of the insulator's calculated gap), mostly too low. That missed our marks, but beat predicting no change between like cases. Against 36 measured valence offsets at insulators, HSE06 was 0.73 eV off on average (36% of their size), mostly too low. That missed our marks, but beat predicting no change between like cases. HSE06's isotropic hyperfine couplings were a median of 22% from 9 measured ones. That missed our marks, but beat predicting no change between like cases."], "members": [{"member": "4.1 Å into the amorphous Al₂O₃ from interface 1, amorphous InGaZn₄O₇ under amorphous Al₂O₃ (started beside O210)", "note": "Its own record counts from the other face of amorphous InGaZn₄O₇, whose edge differs by +0.40 eV in HSE06. In HSE06's charge +3 the stack has rebonded well beyond the defect, and an atom over 5 Å away has moved by over 1 Å. Its energy and levels include that rearrangement. In HSE06's charge +3 the atoms that have moved or rebonded reach nearly or right across the cell, so that form may need its own periodic images. ", "HSE06": -7.01, "HISS": -8.88, "r²SCAN": -4.52}, {"member": "4.5 Å into the amorphous Al₂O₃ from interface 2, amorphous InGaZn₄O₇ over amorphous Al₂O₃ (started beside O129)", "HSE06": -6.28, "HISS": -7.99, "r²SCAN": -3.94}, {"member": "0.9 Å into the amorphous Al₂O₃ from interface 2, amorphous InGaZn₄O₇ over amorphous Al₂O₃ (started beside O113)", "note": "In HSE06 these atoms have left their sites in the clean stack, by up to 3.1 Å: in charge +3, Zn58 and Al152; in charge +2 and +1, Zn44. The energies and levels of such a charge include that rearrangement. In HSE06's charge +2 and +1 the stack has rebonded well beyond the defect, and an atom over 5 Å away has moved by over 1 Å. Its energy and levels include that rearrangement. In HSE06's charge +3, +2 and +1 the added atom has pushed one of the stack's own over 2 Å away. The place given is the added atom's, and the trap may lie several Å from it. In HSE06's charge +3, +2 and +1 the atoms that have moved or rebonded reach nearly or right across the cell, so that form may need its own periodic images. ", "HSE06": -6.17, "HISS": -7.91, "r²SCAN": -3.84}, {"member": "0.7 Å into the amorphous InGaZn₄O₇ from interface 2, amorphous InGaZn₄O₇ over amorphous Al₂O₃ (started beside O109)", "note": "In HSE06 these atoms have left their sites in the clean stack, by up to 3.3 Å: in charge +3, +2 and +1, Zn39. The energies and levels of such a charge include that rearrangement. In charge +2 the atoms ended in different forms in HSE06 and r²SCAN, so part of their difference is one of structure. In HSE06's charge +3, +2 and +1 the added atom has pushed one of the stack's own over 2 Å away. The place given is the added atom's, and the trap may lie several Å from it. In a cell of twice the area, charge +3 relaxed to other bonds, which is part of its change there.", "HSE06": -6.79, "HISS": -8.51, "r²SCAN": -4.6}, {"member": "4.7 Å into the amorphous InGaZn₄O₇ from interface 2, amorphous InGaZn₄O₇ over amorphous Al₂O₃ (started beside O139)", "note": "In HSE06 these atoms have left their sites in the clean stack, by up to 2.4 Å: in charge +3, Zn36. The energies and levels of such a charge include that rearrangement. In charge +3 the atoms ended in different forms in HSE06 and r²SCAN, so part of their difference is one of structure. In HSE06's charge +3 the stack has rebonded well beyond the defect, and an atom over 5 Å away has moved by over 1 Å. Its energy and levels include that rearrangement. In HSE06's charge +3 the added atom has pushed one of the stack's own over 2 Å away. The place given is the added atom's, and the trap may lie several Å from it.", "HSE06": -5.76, "HISS": -7.57}, {"member": "6.4 Å into the amorphous InGaZn₄O₇ from interface 1, amorphous InGaZn₄O₇ under amorphous Al₂O₃ (started beside O71)", "note": "In HSE06 these atoms have left their sites in the clean stack, by up to 3.5 Å: in charge +3, Ga5 and Zn51. The energies and levels of such a charge include that rearrangement. In HSE06's charge +3 the stack has rebonded well beyond the defect, and an atom over 5 Å away has moved by over 1 Å. Its energy and levels include that rearrangement. In HSE06's charge +3 the added atom has pushed one of the stack's own over 2 Å away. The place given is the added atom's, and the trap may lie several Å from it. In HSE06's charge +3 the atoms that have moved or rebonded reach nearly or right across the cell, so that form may need its own periodic images. ", "HSE06": -6.15, "HISS": -7.81, "r²SCAN": -3.93}]}, {"quantity": "the level +3/+1, in eV over the valence edge of amorphous InGaZn₄O₇", "methods_and_checks": ["Plane-wave PAW DFT, with waves that fade out about a cutoff of 510 eV and end at 561, the one k-point (¼, ¼, ¼) and 0.01 eV of Gaussian smearing. The meta-GGA r²SCAN and the screened hybrid HSE06 each relaxed all the atoms, at a fixed lattice. Each cell is a periodic stack of 200 to 350 atoms or so, and a charge's images are corrected for in a model of layered dielectrics. Each charge has the lowest form that a search found near that site with the charge kept at the defect. Where a level lies outside the stack's gap, one of its charges is only metastable, and may lie several eV over a form that gives its carrier to the bands. A layer's band edges are calculated apart, in the same functional on a k-mesh, and lined up by the potential at its inner atoms. They are the bulk material's, and lack a thin layer's confinement, though a monolayer's are those of the lone sheet. A crystal's have r²SCAN's shift from spin–orbit coupling, which nothing else has, and a glass's lie in the tails of its bands. Against 10 measured levels of dangling bonds at Si and SiC under SiO₂, HSE06 was 0.58 eV off on average (28% of the gap). That failed our check, as it did no better between like cases than predicting no change. On Si its +1/0 levels were on average 0.31 eV too low (28%), and its 0/−1 levels 0.13 eV too high (12%). On SiC those of a C adatom over a second-layer C, which may not be the measured centre, were 2.01 eV too high (62%). Against 46 measured levels of main-group defects in bulk crystals, placed in the middle of such stacks' channels, HSE06 gave a value for 43, and was 0.13 eV off on average (7% of the gap). That missed our marks, but beat predicting no change between like cases. Against 24 measured levels of transition metals placed likewise, HSE06 was 0.18 eV off on average (13% of the gap). That passed our check. Against 9 measured levels in insulators, which are less surely assigned, HSE06 gave a value for 7, and was 0.54 eV off on average (8% of the insulator's calculated gap), mostly too low. That missed our marks, but beat predicting no change between like cases. Against 36 measured valence offsets at insulators, HSE06 was 0.73 eV off on average (36% of their size), mostly too low. That missed our marks, but beat predicting no change between like cases. HSE06's isotropic hyperfine couplings were a median of 22% from 9 measured ones. That missed our marks, but beat predicting no change between like cases."], "members": [{"member": "in charge +3, 4.1 Å into the amorphous Al₂O₃ from interface 1, amorphous InGaZn₄O₇ under amorphous Al₂O₃; in charge +1, 4.6 Å into the amorphous Al₂O₃ from interface 1, amorphous InGaZn₄O₇ under amorphous Al₂O₃ (started beside O210)", "note": "Its own record counts from the other face of amorphous InGaZn₄O₇, whose edge differs by +0.40 eV in HSE06. In HSE06's charge +3 the stack has rebonded well beyond the defect, and an atom over 5 Å away has moved by over 1 Å. Its energy and levels include that rearrangement. In HSE06's charge +3 the atoms that have moved or rebonded reach nearly or right across the cell, so that form may need its own periodic images. ", "HSE06": 2.94, "HISS": 3.63, "TASK": 1.96, "r²SCAN": 2.0}, {"member": "in charge +3, 4.5 Å into the amorphous Al₂O₃ from interface 2, amorphous InGaZn₄O₇ over amorphous Al₂O₃; in charge +1, 4.5 Å into the amorphous Al₂O₃ from interface 2, amorphous InGaZn₄O₇ over amorphous Al₂O₃ (started beside O129)", "HSE06": 2.99, "HISS": 3.63, "TASK": 2.43, "r²SCAN": 2.12}, {"member": "in charge +3, 0.9 Å into the amorphous Al₂O₃ from interface 2, amorphous InGaZn₄O₇ over amorphous Al₂O₃; in charge +1, 1.6 Å into the amorphous InGaZn₄O₇ from interface 2, amorphous InGaZn₄O₇ over amorphous Al₂O₃ (started beside O113)", "note": "In HSE06 these atoms have left their sites in the clean stack, by up to 3.1 Å: in charge +3, Zn58 and Al152; in charge +2 and +1, Zn44. The energies and levels of such a charge include that rearrangement. In HSE06's charge +2 and +1 the stack has rebonded well beyond the defect, and an atom over 5 Å away has moved by over 1 Å. Its energy and levels include that rearrangement. In HSE06's charge +3, +2 and +1 the added atom has pushed one of the stack's own over 2 Å away. The place given is the added atom's, and the trap may lie several Å from it. In HSE06's charge +3, +2 and +1 the atoms that have moved or rebonded reach nearly or right across the cell, so that form may need its own periodic images. ", "HSE06": 2.51, "HISS": 3.05, "TASK": 1.9, "r²SCAN": 1.61}, {"member": "in charge +3, 0.7 Å into the amorphous InGaZn₄O₇ from interface 2, amorphous InGaZn₄O₇ over amorphous Al₂O₃; in charge +1, 0.7 Å into the amorphous InGaZn₄O₇ from interface 2, amorphous InGaZn₄O₇ over amorphous Al₂O₃ (started beside O109)", "note": "In HSE06 these atoms have left their sites in the clean stack, by up to 3.3 Å: in charge +3, +2 and +1, Zn39. The energies and levels of such a charge include that rearrangement. In charge +2 the atoms ended in different forms in HSE06 and r²SCAN, so part of their difference is one of structure. In HSE06's charge +3, +2 and +1 the added atom has pushed one of the stack's own over 2 Å away. The place given is the added atom's, and the trap may lie several Å from it. In a cell of twice the area, charge +3 relaxed to other bonds, which is part of its change there.", "HSE06": 2.82, "HISS": 3.4, "TASK": 2.15, "r²SCAN": 1.87}], "agreement": {"margin": 0.05, "HISS against HSE06": {"on_each_member's_sign": {"agree": 4, "disagree": 0}, "on_each_pair's_order": {"agree": 5, "disagree": 0, "too_close_to_tell": 1}, "mean_difference": 0.612, "mean_absolute_difference_as_percent_of_the_mean_size": 21.8, "mean_absolute_difference_in_changes_between_members_as_percent_of_their_mean_size": 32.7}, "TASK against HSE06": {"on_each_member's_sign": {"agree": 4, "disagree": 0}, "on_each_pair's_order": {"agree": 4, "disagree": 1, "too_close_to_tell": 1}, "mean_difference": -0.705, "mean_absolute_difference_as_percent_of_the_mean_size": 25.0, "mean_absolute_difference_in_changes_between_members_as_percent_of_their_mean_size": 84.6}, "r²SCAN against HSE06": {"on_each_member's_sign": {"agree": 4, "disagree": 0}, "on_each_pair's_order": {"agree": 5, "disagree": 0, "too_close_to_tell": 1}, "mean_difference": -0.915, "mean_absolute_difference_as_percent_of_the_mean_size": 32.5, "mean_absolute_difference_in_changes_between_members_as_percent_of_their_mean_size": 17.9}}}, {"quantity": "the level +3/+2, in eV over the valence edge of amorphous InGaZn₄O₇", "methods_and_checks": ["Plane-wave PAW DFT, with waves that fade out about a cutoff of 510 eV and end at 561, the one k-point (¼, ¼, ¼) and 0.01 eV of Gaussian smearing. The meta-GGA r²SCAN and the screened hybrid HSE06 each relaxed all the atoms, at a fixed lattice. Each cell is a periodic stack of 200 to 350 atoms or so, and a charge's images are corrected for in a model of layered dielectrics. Each charge has the lowest form that a search found near that site with the charge kept at the defect. Where a level lies outside the stack's gap, one of its charges is only metastable, and may lie several eV over a form that gives its carrier to the bands. A layer's band edges are calculated apart, in the same functional on a k-mesh, and lined up by the potential at its inner atoms. They are the bulk material's, and lack a thin layer's confinement, though a monolayer's are those of the lone sheet. A crystal's have r²SCAN's shift from spin–orbit coupling, which nothing else has, and a glass's lie in the tails of its bands. Against 10 measured levels of dangling bonds at Si and SiC under SiO₂, HSE06 was 0.58 eV off on average (28% of the gap). That failed our check, as it did no better between like cases than predicting no change. On Si its +1/0 levels were on average 0.31 eV too low (28%), and its 0/−1 levels 0.13 eV too high (12%). On SiC those of a C adatom over a second-layer C, which may not be the measured centre, were 2.01 eV too high (62%). Against 46 measured levels of main-group defects in bulk crystals, placed in the middle of such stacks' channels, HSE06 gave a value for 43, and was 0.13 eV off on average (7% of the gap). That missed our marks, but beat predicting no change between like cases. Against 24 measured levels of transition metals placed likewise, HSE06 was 0.18 eV off on average (13% of the gap). That passed our check. Against 9 measured levels in insulators, which are less surely assigned, HSE06 gave a value for 7, and was 0.54 eV off on average (8% of the insulator's calculated gap), mostly too low. That missed our marks, but beat predicting no change between like cases. Against 36 measured valence offsets at insulators, HSE06 was 0.73 eV off on average (36% of their size), mostly too low. That missed our marks, but beat predicting no change between like cases. HSE06's isotropic hyperfine couplings were a median of 22% from 9 measured ones. That missed our marks, but beat predicting no change between like cases."], "members": [{"member": "in charge +3, 4.1 Å into the amorphous Al₂O₃ from interface 1, amorphous InGaZn₄O₇ under amorphous Al₂O₃; in charge +2, 4.8 Å into the amorphous Al₂O₃ from interface 1, amorphous InGaZn₄O₇ under amorphous Al₂O₃ (started beside O210)", "note": "In HSE06 these two charges are never the lowest together. Its own record counts from the other face of amorphous InGaZn₄O₇, whose edge differs by +0.40 eV in HSE06. In HSE06's charge +3 the stack has rebonded well beyond the defect, and an atom over 5 Å away has moved by over 1 Å. Its energy and levels include that rearrangement. In HSE06's charge +3 the atoms that have moved or rebonded reach nearly or right across the cell, so that form may need its own periodic images. ", "HSE06": 3.47, "HISS": 4.25, "TASK": 2.16, "r²SCAN": 2.43}, {"member": "in charge +3, 4.5 Å into the amorphous Al₂O₃ from interface 2, amorphous InGaZn₄O₇ over amorphous Al₂O₃; in charge +2, 4.5 Å into the amorphous Al₂O₃ from interface 2, amorphous InGaZn₄O₇ over amorphous Al₂O₃ (started beside O129)", "note": "In HSE06 these two charges are never the lowest together.", "HSE06": 3.41, "HISS": 4.08, "TASK": 2.69, "r²SCAN": 2.49}, {"member": "in charge +3, 0.9 Å into the amorphous Al₂O₃ from interface 2, amorphous InGaZn₄O₇ over amorphous Al₂O₃; in charge +2, 1.5 Å into the amorphous InGaZn₄O₇ from interface 2, amorphous InGaZn₄O₇ over amorphous Al₂O₃ (started beside O113)", "note": "In HSE06 these two charges are never the lowest together. In HSE06 these atoms have left their sites in the clean stack, by up to 3.1 Å: in charge +3, Zn58 and Al152; in charge +2 and +1, Zn44. The energies and levels of such a charge include that rearrangement. In HSE06's charge +2 and +1 the stack has rebonded well beyond the defect, and an atom over 5 Å away has moved by over 1 Å. Its energy and levels include that rearrangement. In HSE06's charge +3, +2 and +1 the added atom has pushed one of the stack's own over 2 Å away. The place given is the added atom's, and the trap may lie several Å from it. In HSE06's charge +3, +2 and +1 the atoms that have moved or rebonded reach nearly or right across the cell, so that form may need its own periodic images. ", "HSE06": 3.05, "HISS": 3.56, "TASK": 2.58, "r²SCAN": 2.1}, {"member": "in charge +3, 0.7 Å into the amorphous InGaZn₄O₇ from interface 2, amorphous InGaZn₄O₇ over amorphous Al₂O₃; in charge +2, 0.7 Å into the amorphous InGaZn₄O₇ from interface 2, amorphous InGaZn₄O₇ over amorphous Al₂O₃ (started beside O109)", "note": "In HSE06 these two charges are never the lowest together. In HSE06 these atoms have left their sites in the clean stack, by up to 3.3 Å: in charge +3, +2 and +1, Zn39. The energies and levels of such a charge include that rearrangement. In charge +2 the atoms ended in different forms in HSE06 and r²SCAN, so part of their difference is one of structure. In HSE06's charge +3, +2 and +1 the added atom has pushed one of the stack's own over 2 Å away. The place given is the added atom's, and the trap may lie several Å from it. In a cell of twice the area, charge +3 relaxed to other bonds, which is part of its change there.", "HSE06": 3.06, "HISS": 3.66, "TASK": 2.32, "r²SCAN": 4.15}], "agreement": {"margin": 0.05, "HISS against HSE06": {"on_each_member's_sign": {"agree": 4, "disagree": 0}, "on_each_pair's_order": {"agree": 5, "disagree": 0, "too_close_to_tell": 1}, "mean_difference": 0.64, "mean_absolute_difference_as_percent_of_the_mean_size": 19.7, "mean_absolute_difference_in_changes_between_members_as_percent_of_their_mean_size": 54.7}, "TASK against HSE06": {"on_each_member's_sign": {"agree": 4, "disagree": 0}, "on_each_pair's_order": {"agree": 2, "disagree": 3, "too_close_to_tell": 1}, "mean_difference": -0.81, "mean_absolute_difference_as_percent_of_the_mean_size": 24.9, "mean_absolute_difference_in_changes_between_members_as_percent_of_their_mean_size": 157.8}, "r²SCAN against HSE06": {"on_each_member's_sign": {"agree": 4, "disagree": 0}, "on_each_pair's_order": {"agree": 2, "disagree": 3, "too_close_to_tell": 1}, "mean_difference": -0.455, "mean_absolute_difference_as_percent_of_the_mean_size": 30.8, "mean_absolute_difference_in_changes_between_members_as_percent_of_their_mean_size": 398.8}}}, {"quantity": "the formation energy of charge +1, in eV, with atoms exchanged with their elements and the Fermi level at the valence edge of amorphous InGaZn₄O₇", "methods_and_checks": ["Plane-wave PAW DFT, with waves that fade out about a cutoff of 510 eV and end at 561, the one k-point (¼, ¼, ¼) and 0.01 eV of Gaussian smearing. The meta-GGA r²SCAN and the screened hybrid HSE06 each relaxed all the atoms, at a fixed lattice. Each cell is a periodic stack of 200 to 350 atoms or so, and a charge's images are corrected for in a model of layered dielectrics. Each charge has the lowest form that a search found near that site with the charge kept at the defect. Where a level lies outside the stack's gap, one of its charges is only metastable, and may lie several eV over a form that gives its carrier to the bands. A layer's band edges are calculated apart, in the same functional on a k-mesh, and lined up by the potential at its inner atoms. They are the bulk material's, and lack a thin layer's confinement, though a monolayer's are those of the lone sheet. A crystal's have r²SCAN's shift from spin–orbit coupling, which nothing else has, and a glass's lie in the tails of its bands. Against 10 measured levels of dangling bonds at Si and SiC under SiO₂, HSE06 was 0.58 eV off on average (28% of the gap). That failed our check, as it did no better between like cases than predicting no change. On Si its +1/0 levels were on average 0.31 eV too low (28%), and its 0/−1 levels 0.13 eV too high (12%). On SiC those of a C adatom over a second-layer C, which may not be the measured centre, were 2.01 eV too high (62%). Against 46 measured levels of main-group defects in bulk crystals, placed in the middle of such stacks' channels, HSE06 gave a value for 43, and was 0.13 eV off on average (7% of the gap). That missed our marks, but beat predicting no change between like cases. Against 24 measured levels of transition metals placed likewise, HSE06 was 0.18 eV off on average (13% of the gap). That passed our check. Against 9 measured levels in insulators, which are less surely assigned, HSE06 gave a value for 7, and was 0.54 eV off on average (8% of the insulator's calculated gap), mostly too low. That missed our marks, but beat predicting no change between like cases. Against 36 measured valence offsets at insulators, HSE06 was 0.73 eV off on average (36% of their size), mostly too low. That missed our marks, but beat predicting no change between like cases. HSE06's isotropic hyperfine couplings were a median of 22% from 9 measured ones. That missed our marks, but beat predicting no change between like cases."], "members": [{"member": "4.6 Å into the amorphous Al₂O₃ from interface 1, amorphous InGaZn₄O₇ under amorphous Al₂O₃ (started beside O210)", "note": "Its own record counts from the other face of amorphous InGaZn₄O₇, whose edge differs by +0.40 eV in HSE06. In HSE06's charge +3 the stack has rebonded well beyond the defect, and an atom over 5 Å away has moved by over 1 Å. Its energy and levels include that rearrangement. In HSE06's charge +3 the atoms that have moved or rebonded reach nearly or right across the cell, so that form may need its own periodic images. ", "HSE06": -1.13, "HISS": -1.61, "r²SCAN": -0.52}, {"member": "4.5 Å into the amorphous Al₂O₃ from interface 2, amorphous InGaZn₄O₇ over amorphous Al₂O₃ (started beside O129)", "HSE06": -0.29, "HISS": -0.73, "r²SCAN": 0.29}, {"member": "0.7 Å into the amorphous InGaZn₄O₇ from interface 2, amorphous InGaZn₄O₇ over amorphous Al₂O₃ (started beside O109)", "note": "In HSE06 these atoms have left their sites in the clean stack, by up to 3.3 Å: in charge +3, +2 and +1, Zn39. The energies and levels of such a charge include that rearrangement. In charge +2 the atoms ended in different forms in HSE06 and r²SCAN, so part of their difference is one of structure. In HSE06's charge +3, +2 and +1 the added atom has pushed one of the stack's own over 2 Å away. The place given is the added atom's, and the trap may lie several Å from it. In a cell of twice the area, charge +3 relaxed to other bonds, which is part of its change there.", "HSE06": -1.16, "HISS": -1.71, "r²SCAN": -0.86}, {"member": "1.6 Å into the amorphous InGaZn₄O₇ from interface 2, amorphous InGaZn₄O₇ over amorphous Al₂O₃ (started beside O113)", "note": "In HSE06 these atoms have left their sites in the clean stack, by up to 3.1 Å: in charge +3, Zn58 and Al152; in charge +2 and +1, Zn44. The energies and levels of such a charge include that rearrangement. In HSE06's charge +2 and +1 the stack has rebonded well beyond the defect, and an atom over 5 Å away has moved by over 1 Å. Its energy and levels include that rearrangement. In HSE06's charge +3, +2 and +1 the added atom has pushed one of the stack's own over 2 Å away. The place given is the added atom's, and the trap may lie several Å from it. In HSE06's charge +3, +2 and +1 the atoms that have moved or rebonded reach nearly or right across the cell, so that form may need its own periodic images. ", "HSE06": -1.14, "HISS": -1.81, "r²SCAN": -0.62}], "agreement": {"margin": 0.05, "all methods": {"on_each_member's_sign": {"agree": 3, "disagree": 1}, "on_each_pair's_order": {"agree": 3, "disagree": 1, "too_close_to_tell": 2}}, "HISS against HSE06": {"on_each_member's_sign": {"agree": 4, "disagree": 0}, "on_each_pair's_order": {"agree": 3, "disagree": 0, "too_close_to_tell": 3}, "mean_difference": -0.535, "mean_absolute_difference_as_percent_of_the_mean_size": 57.5, "mean_absolute_difference_in_changes_between_members_as_percent_of_their_mean_size": 29.0}, "r²SCAN against HSE06": {"on_each_member's_sign": {"agree": 3, "disagree": 1}, "on_each_pair's_order": {"agree": 3, "disagree": 0, "too_close_to_tell": 3}, "mean_difference": 0.502, "mean_absolute_difference_as_percent_of_the_mean_size": 54.0, "mean_absolute_difference_in_changes_between_members_as_percent_of_their_mean_size": 37.8}}}, {"quantity": "the level +2/+1, in eV over the valence edge of amorphous InGaZn₄O₇", "methods_and_checks": ["Plane-wave PAW DFT, with waves that fade out about a cutoff of 510 eV and end at 561, the one k-point (¼, ¼, ¼) and 0.01 eV of Gaussian smearing. The meta-GGA r²SCAN and the screened hybrid HSE06 each relaxed all the atoms, at a fixed lattice. Each cell is a periodic stack of 200 to 350 atoms or so, and a charge's images are corrected for in a model of layered dielectrics. Each charge has the lowest form that a search found near that site with the charge kept at the defect. Where a level lies outside the stack's gap, one of its charges is only metastable, and may lie several eV over a form that gives its carrier to the bands. A layer's band edges are calculated apart, in the same functional on a k-mesh, and lined up by the potential at its inner atoms. They are the bulk material's, and lack a thin layer's confinement, though a monolayer's are those of the lone sheet. A crystal's have r²SCAN's shift from spin–orbit coupling, which nothing else has, and a glass's lie in the tails of its bands. Against 10 measured levels of dangling bonds at Si and SiC under SiO₂, HSE06 was 0.58 eV off on average (28% of the gap). That failed our check, as it did no better between like cases than predicting no change. On Si its +1/0 levels were on average 0.31 eV too low (28%), and its 0/−1 levels 0.13 eV too high (12%). On SiC those of a C adatom over a second-layer C, which may not be the measured centre, were 2.01 eV too high (62%). Against 46 measured levels of main-group defects in bulk crystals, placed in the middle of such stacks' channels, HSE06 gave a value for 43, and was 0.13 eV off on average (7% of the gap). That missed our marks, but beat predicting no change between like cases. Against 24 measured levels of transition metals placed likewise, HSE06 was 0.18 eV off on average (13% of the gap). That passed our check. Against 9 measured levels in insulators, which are less surely assigned, HSE06 gave a value for 7, and was 0.54 eV off on average (8% of the insulator's calculated gap), mostly too low. That missed our marks, but beat predicting no change between like cases. Against 36 measured valence offsets at insulators, HSE06 was 0.73 eV off on average (36% of their size), mostly too low. That missed our marks, but beat predicting no change between like cases. HSE06's isotropic hyperfine couplings were a median of 22% from 9 measured ones. That missed our marks, but beat predicting no change between like cases."], "members": [{"member": "in charge +2, 4.8 Å into the amorphous Al₂O₃ from interface 1, amorphous InGaZn₄O₇ under amorphous Al₂O₃; in charge +1, 4.6 Å into the amorphous Al₂O₃ from interface 1, amorphous InGaZn₄O₇ under amorphous Al₂O₃ (started beside O210)", "note": "In HSE06 these two charges are never the lowest together. Its own record counts from the other face of amorphous InGaZn₄O₇, whose edge differs by +0.40 eV in HSE06. In HSE06's charge +3 the stack has rebonded well beyond the defect, and an atom over 5 Å away has moved by over 1 Å. Its energy and levels include that rearrangement. In HSE06's charge +3 the atoms that have moved or rebonded reach nearly or right across the cell, so that form may need its own periodic images. ", "HSE06": 2.41, "HISS": 3.01, "TASK": 1.75, "r²SCAN": 1.56}, {"member": "in charge +2, 4.5 Å into the amorphous Al₂O₃ from interface 2, amorphous InGaZn₄O₇ over amorphous Al₂O₃; in charge +1, 4.5 Å into the amorphous Al₂O₃ from interface 2, amorphous InGaZn₄O₇ over amorphous Al₂O₃ (started beside O129)", "note": "In HSE06 these two charges are never the lowest together.", "HSE06": 2.58, "HISS": 3.18, "TASK": 2.16, "r²SCAN": 1.75}, {"member": "in charge +2, 0.7 Å into the amorphous InGaZn₄O₇ from interface 2, amorphous InGaZn₄O₇ over amorphous Al₂O₃; in charge +1, 0.7 Å into the amorphous InGaZn₄O₇ from interface 2, amorphous InGaZn₄O₇ over amorphous Al₂O₃ (started beside O109)", "note": "In HSE06 these two charges are never the lowest together. In HSE06 these atoms have left their sites in the clean stack, by up to 3.3 Å: in charge +3, +2 and +1, Zn39. The energies and levels of such a charge include that rearrangement. In charge +2 the atoms ended in different forms in HSE06 and r²SCAN, so part of their difference is one of structure. In HSE06's charge +3, +2 and +1 the added atom has pushed one of the stack's own over 2 Å away. The place given is the added atom's, and the trap may lie several Å from it. In a cell of twice the area, charge +3 relaxed to other bonds, which is part of its change there.", "HSE06": 2.57, "HISS": 3.14, "TASK": 1.98, "r²SCAN": -0.41}, {"member": "in charge +2, 1.5 Å into the amorphous InGaZn₄O₇ from interface 2, amorphous InGaZn₄O₇ over amorphous Al₂O₃; in charge +1, 1.6 Å into the amorphous InGaZn₄O₇ from interface 2, amorphous InGaZn₄O₇ over amorphous Al₂O₃ (started beside O113)", "note": "In HSE06 these two charges are never the lowest together. In HSE06 these atoms have left their sites in the clean stack, by up to 3.1 Å: in charge +3, Zn58 and Al152; in charge +2 and +1, Zn44. The energies and levels of such a charge include that rearrangement. In HSE06's charge +2 and +1 the stack has rebonded well beyond the defect, and an atom over 5 Å away has moved by over 1 Å. Its energy and levels include that rearrangement. In HSE06's charge +3, +2 and +1 the added atom has pushed one of the stack's own over 2 Å away. The place given is the added atom's, and the trap may lie several Å from it. In HSE06's charge +3, +2 and +1 the atoms that have moved or rebonded reach nearly or right across the cell, so that form may need its own periodic images. ", "HSE06": 1.97, "HISS": 2.54, "TASK": 1.22, "r²SCAN": 1.12}], "agreement": {"margin": 0.05, "HISS against HSE06": {"on_each_member's_sign": {"agree": 4, "disagree": 0}, "on_each_pair's_order": {"agree": 5, "disagree": 0, "too_close_to_tell": 1}, "mean_difference": 0.585, "mean_absolute_difference_as_percent_of_the_mean_size": 24.6, "mean_absolute_difference_in_changes_between_members_as_percent_of_their_mean_size": 6.0}, "TASK against HSE06": {"on_each_member's_sign": {"agree": 4, "disagree": 0}, "on_each_pair's_order": {"agree": 5, "disagree": 0, "too_close_to_tell": 1}, "mean_difference": -0.605, "mean_absolute_difference_as_percent_of_the_mean_size": 25.4, "mean_absolute_difference_in_changes_between_members_as_percent_of_their_mean_size": 53.3}, "r²SCAN against HSE06": {"on_each_member's_sign": {"agree": 3, "disagree": 1}, "on_each_pair's_order": {"agree": 3, "disagree": 2, "too_close_to_tell": 1}, "mean_difference": -1.38, "mean_absolute_difference_as_percent_of_the_mean_size": 57.8, "mean_absolute_difference_in_changes_between_members_as_percent_of_their_mean_size": 324.1}}}, {"quantity": "the formation energy of charge +2, in eV, with atoms exchanged with their elements and the Fermi level at the valence edge of amorphous InGaZn₄O₇", "methods_and_checks": ["Plane-wave PAW DFT, with waves that fade out about a cutoff of 510 eV and end at 561, the one k-point (¼, ¼, ¼) and 0.01 eV of Gaussian smearing. The meta-GGA r²SCAN and the screened hybrid HSE06 each relaxed all the atoms, at a fixed lattice. Each cell is a periodic stack of 200 to 350 atoms or so, and a charge's images are corrected for in a model of layered dielectrics. Each charge has the lowest form that a search found near that site with the charge kept at the defect. Where a level lies outside the stack's gap, one of its charges is only metastable, and may lie several eV over a form that gives its carrier to the bands. A layer's band edges are calculated apart, in the same functional on a k-mesh, and lined up by the potential at its inner atoms. They are the bulk material's, and lack a thin layer's confinement, though a monolayer's are those of the lone sheet. A crystal's have r²SCAN's shift from spin–orbit coupling, which nothing else has, and a glass's lie in the tails of its bands. Against 10 measured levels of dangling bonds at Si and SiC under SiO₂, HSE06 was 0.58 eV off on average (28% of the gap). That failed our check, as it did no better between like cases than predicting no change. On Si its +1/0 levels were on average 0.31 eV too low (28%), and its 0/−1 levels 0.13 eV too high (12%). On SiC those of a C adatom over a second-layer C, which may not be the measured centre, were 2.01 eV too high (62%). Against 46 measured levels of main-group defects in bulk crystals, placed in the middle of such stacks' channels, HSE06 gave a value for 43, and was 0.13 eV off on average (7% of the gap). That missed our marks, but beat predicting no change between like cases. Against 24 measured levels of transition metals placed likewise, HSE06 was 0.18 eV off on average (13% of the gap). That passed our check. Against 9 measured levels in insulators, which are less surely assigned, HSE06 gave a value for 7, and was 0.54 eV off on average (8% of the insulator's calculated gap), mostly too low. That missed our marks, but beat predicting no change between like cases. Against 36 measured valence offsets at insulators, HSE06 was 0.73 eV off on average (36% of their size), mostly too low. That missed our marks, but beat predicting no change between like cases. HSE06's isotropic hyperfine couplings were a median of 22% from 9 measured ones. That missed our marks, but beat predicting no change between like cases."], "members": [{"member": "4.8 Å into the amorphous Al₂O₃ from interface 1, amorphous InGaZn₄O₇ under amorphous Al₂O₃ (started beside O210)", "note": "Its own record counts from the other face of amorphous InGaZn₄O₇, whose edge differs by +0.40 eV in HSE06. In HSE06's charge +3 the stack has rebonded well beyond the defect, and an atom over 5 Å away has moved by over 1 Å. Its energy and levels include that rearrangement. In HSE06's charge +3 the atoms that have moved or rebonded reach nearly or right across the cell, so that form may need its own periodic images. ", "HSE06": -3.54, "HISS": -4.63, "r²SCAN": -2.08}, {"member": "4.5 Å into the amorphous Al₂O₃ from interface 2, amorphous InGaZn₄O₇ over amorphous Al₂O₃ (started beside O129)", "HSE06": -2.87, "HISS": -3.91, "r²SCAN": -1.45}, {"member": "0.7 Å into the amorphous InGaZn₄O₇ from interface 2, amorphous InGaZn₄O₇ over amorphous Al₂O₃ (started beside O109)", "note": "In HSE06 these atoms have left their sites in the clean stack, by up to 3.3 Å: in charge +3, +2 and +1, Zn39. The energies and levels of such a charge include that rearrangement. In charge +2 the atoms ended in different forms in HSE06 and r²SCAN, so part of their difference is one of structure. In HSE06's charge +3, +2 and +1 the added atom has pushed one of the stack's own over 2 Å away. The place given is the added atom's, and the trap may lie several Å from it. In a cell of twice the area, charge +3 relaxed to other bonds, which is part of its change there.", "HSE06": -3.72, "HISS": -4.84}, {"member": "1.5 Å into the amorphous InGaZn₄O₇ from interface 2, amorphous InGaZn₄O₇ over amorphous Al₂O₃ (started beside O113)", "note": "In HSE06 these atoms have left their sites in the clean stack, by up to 3.1 Å: in charge +3, Zn58 and Al152; in charge +2 and +1, Zn44. The energies and levels of such a charge include that rearrangement. In HSE06's charge +2 and +1 the stack has rebonded well beyond the defect, and an atom over 5 Å away has moved by over 1 Å. Its energy and levels include that rearrangement. In HSE06's charge +3, +2 and +1 the added atom has pushed one of the stack's own over 2 Å away. The place given is the added atom's, and the trap may lie several Å from it. In HSE06's charge +3, +2 and +1 the atoms that have moved or rebonded reach nearly or right across the cell, so that form may need its own periodic images. ", "HSE06": -3.12, "HISS": -4.35, "r²SCAN": -1.74}]}]}